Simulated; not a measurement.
{"formula": "La2Pd2Ga", "space_group": "C2/m", "property": "optical response and colour of a metal", "method": {"name": "r²SCAN", "program": "dft", "known_error": "In our tests on 21 metals, its reflectance near 633 nm missed the measured one by 4 percentage points in the median, but by 19 to 28 in copper, TiN and AuAl₂, and in an earlier test by 38 in VN."}, "notes": ["The spectrum is that of independent particles, without local fields or spin–orbit coupling. The free electrons' damping isn't calculated, but taken as 0.1 eV. The transitions between bands are smeared by 0.1 eV, and their lifetimes, which would smooth peaks and dips, are left out.", "A reflectance is a flat surface's at normal incidence, and the colour is that of its mirror reflection in daylight. They and ε are means over polarisations. The film is free-standing and has that mean ε, and the sunlight is AM1.5G. The sphere is far smaller than the wavelength, and a value for a range is a mean over photon energy. The dip is the lowest clear local minimum from 390 to 750 nm, and its place is only rough.", "r²SCAN misplaces the f levels of La, so the transitions from or to them are unreliable.", "The lowest plasmon is taken as the first energy at which ε₁ rises through zero with an ε₂ under 2, or under 5 if that zero is sharp. The strongest peak of energy loss can lie far higher. Over 8 eV ε₁ often grazes zero, so the plasmon can be many eV wide, and another zero could have counted. Its energy hasn't been tested against measurement."], "values": {"unscreened_plasma_energy_of_free_electrons_eV": 2.86, "least_unscreened_plasma_energy_over_polarisations_eV": 2.18, "polarisation_of_plasmon_and_onset": "in the direction in which the crystal conducts best", "lowest_plasmon_eV": 12.17, "interband_onset_eV": null, "reflectance_percent": {"450 nm": 42, "550 nm": 53, "633 nm": 61, "650 nm": 62}, "permittivity_at_633_nm": {"ε1": -7.1, "ε2": 13}, "dip_in_reflectance": {"wavelength_nm": 440, "reflectance_percent": 41}, "interband_ε2": {"0.5 eV": 81, "0.75 eV": 60, "1 eV": 45, "1.25 eV": 35, "1.5 eV": 24, "2 eV": 13, "3 eV": 10, "5 eV": 7.3}, "plasmonic_quality_−ε1/ε2_at_633_nm": 0.53, "colour_CIELAB": {"L*": 78, "a*": 2, "b*": 11, "C*": 12}, "sunlight_absorbed_by_an_opaque_piece_percent": 39, "daylight_through_a_10_nm_film_percent": 35, "width_of_hyperbolic_range_eV": 0.0, "absorption_of_a_small_sphere_in_water_um2_per_um3": {"400 to 700 nm": 23, "700 to 1350 nm": 4.7}, "mean_interband_ε2_from_800_to_2500_nm": 46}, "structure": {"cell": {"a": 11.423, "b": 4.374, "c": 10.856, "beta": 119.27}, "sites": [["La", "4i", 0.0073, 0, 0.3353], ["La", "4i", 0.1856, 0, 0.1143], ["Pd", "4i", 0.3542, 0, 0.4357], ["Pd", "4i", 0.4784, 0, 0.12], ["Ga", "4i", 0.2769, 0, 0.6405]], "relaxed_in": "r²SCAN", "starting_structure": "a calculated one from the Alexandria database"}, "ground_state": {"method": "r²SCAN", "program": "dft", "energy_above_hull_meV_per_atom": 52, "magnetic_order": "none"}, "notes_on_the_results": {"notes": ["The free electrons' plasma energy is 2.86 eV (3.5 along b, 2.8 at 49° from c and 2.2 at 19° from a). The plasmon is given for light polarised in the direction in which the crystal conducts best. That polarisation's ε₁ first rises through zero at 2.64 eV, but with an ε₂ of 7.9 that is too damped to count as a plasmon. The lowest zero that is sharp, or has little loss, is the plasmon at 12.17 eV.", "For light polarised in the direction in which the crystal conducts best, the ε₂ of the transitions between bands is already over 1 at 0.3 eV, the lowest energy that is looked at, so no onset is given. A clear window, in which it stays under 1 just above the plasmon, is looked for only where the plasmon lies under 5 eV.", "At 633 nm, depending on the polarisation, the reflectance runs from 54 to 64%, a contrast of 10 points.", "The absorption of a small sphere of it in water has no strong, clear peak between 0.5 and 5 eV, but rises to 73 μm² per μm³ by 5 eV. The sphere's plasmon needs ε₁ near −3.5 and a small ε₂.", "From 2.65 eV to 4.02 eV, ε₁ is negative for one polarisation and positive for another, and that is the widest of several such stretches. But to count as hyperbolic it has to be larger in size than ε₂ in both, and no such range is 0.05 eV wide. Within that stretch it comes nearest at 3.56 eV, where ε is −2.4 + 9.9i at 18° from c and 2.0 + 9.8i along b.", "The remaining notes are on the crystal's structure and ground state.", "Another structure of this formula, one from Alexandria in space group Immm, lies 27 meV per atom below the crystal."]}, "run_times": {"this_property": ["r²SCAN single point with independent-particle optics (10 atoms, 288 k-points, 208 bands, k·p interpolation between the k-points): 1.8 min on 16 vCPUs (Intel Xeon)."]}}